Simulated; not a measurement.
{"formula": "PuOsB2", "space_group": "Pnma", "property": "relaxed structure and formation energy", "method": {"name": "r²SCAN", "program": "dft", "known_error": "On compounds of Pa to Cm in our tests, with or without rVV10, it missed over 50 measured formation enthalpies by 0.07 to 0.08 eV per atom and 147 volumes by 2.2% on average."}, "notes": ["A learned potential took the relaxation's first steps, and DFT finished it. No distortion of lower symmetry was looked for, except any that an order of spins or orbitals brings, so the crystal may be unstable against one.", "The values with spin–orbit coupling rest on a further run, with no atom moved and the spins started along c. All the others leave it out. With Pa to Cm we haven't tested the coupling's effect on the formation energy, which can differ much between functionals.", "The hull is built from a list of measured and predicted phases of these elements, in the same method. Most of those were relaxed by a learned potential and then loosely by DFT, which in a few left the potential's cell as it was.", "In our tests the cohesive energies of 22 transition metals missed by 0.4 eV per atom on average, and a compound carries its elements' errors in proportion.", "In our tests the cohesive energies of Th to Cm missed by up to 1 eV per atom.", "The density takes Pu's mass number as 244.", "The states at the Fermi level are averaged over about 0.1 eV.", "Our list of phases has no other structure of this formula, so none was compared.", "A partly filled 5f shell has several states in r²SCAN, and a calculation can end in one that is up to 0.1 eV per atom above the lowest, with another gap and another ranking of the magnetic orders. In our tests, r²SCAN's volumes for metals with moments on plutonium ran from 6% too small to 10% too large.", "The moments on plutonium are the spins alone, without the orbital moment, which opposes the spin and is usually as large or larger. The real moments on plutonium, and their order, may be quite different, and in many such metals they vanish. With five 5f electrons plutonium's real moment is about 1 μB at most, and with six it is zero, so a larger spin here doesn't mean a larger real moment.", "Plutonium has no stable isotope, so this crystal is radioactive.", "DFT can miss strong correlation in the 5f bands of plutonium, so the real states at the Fermi level may be quite different.", "r²SCAN can give a metal moments that are too large, or that the real one lacks, and can choose the wrong order."], "values": {"formation_energy_eV_per_atom": -0.515, "energy_above_hull_meV_per_atom": 0, "cohesive_energy_eV_per_atom": 6.45, "band_gap_eV": 0.0, "states_at_fermi_level_per_eV_per_atom": 0.43, "unenhanced_sommerfeld_coefficient_mJ_per_K2_per_mol_of_atoms": 1.01, "density_g_per_cm3": 15.11, "volume_Å3_per_atom": 12.53, "magnetic_order": "ferromagnetic", "kind_of_order_is_decided_in_this_method": true, "net_moment_μB_per_formula_unit": 4.21, "formation_energy_with_spin_orbit_eV_per_atom": -0.547, "band_gap_with_spin_orbit_eV": 0.0, "states_at_fermi_level_with_spin_orbit_per_eV_per_atom": 0.38, "dimensions_of_bonding": 3, "is_polar": false, "nearest_neighbours_Å": {"B–B": 1.75, "Os–B": 2.25, "Pu–B": 2.62}, "neighbours": {"Pu": "8 B at 2.62 to 2.90 Å, 6 Os (1 at 2.87, 2 at 3.06 and 3 at 3.24 Å) and 4 Pu (2 at 3.12 and 2 at 3.37 Å)", "Os": "6 B (2 at 2.25, 2 at 2.27 and 2 at 2.33 Å), 6 Pu (1 at 2.87, 2 at 3.06 and 3 at 3.24 Å) and 2 Os at 3.01 Å", "B": "2 B at 1.75 and 1.84 Å (120° apart), 3 Os (1 at 2.25, 1 at 2.27 and 1 at 2.33 Å) and 4 Pu at 2.62 to 2.90 Å"}, "lowest_mixture_of_other_formulas": [{"formula": "Pu2OsB6", "space_group": "Pbam", "share_of_atoms": 0.492, "formation_energy_eV_per_atom": -0.57, "structure_is_from": "the Materials Project"}, {"formula": "PuOs2B2", "space_group": "Fddd", "share_of_atoms": 0.43, "formation_energy_eV_per_atom": -0.434, "structure_is_by_analogy": true}, {"formula": "Pu7Os3", "space_group": "P6_3mc", "share_of_atoms": 0.078, "formation_energy_eV_per_atom": -0.148, "structure_is_by_analogy": true}], "energy_above_that_mixture_meV_per_atom": -37}, "structure": {"cell": {"a": 5.784, "b": 5.358, "c": 6.468}, "sites": [["Pu", "4c", 0, 0.25, 0.1585], ["Os", "4c", 0.312, 0.25, 0.8133], ["B", "8d", 0.1316, 0.0866, 0.5355]], "relaxed_in": "r²SCAN", "before_relaxation": {"source": "a calculated one from the Materials Project", "space_group": "Pnma", "cell": {"a": 5.786, "b": 5.357, "c": 6.464}, "sites": [["Pu", "4c", 0.0002, 0.25, 0.1588], ["Os", "4c", 0.3119, 0.25, 0.814], ["B", "8d", 0.1324, 0.0867, 0.5354]]}}, "notes_on_the_results": {"notes": ["The formation energy is relative to distorted δ-Pu (not its usual form, antiferromagnetic in r²SCAN, unlike the real metal), hcp Os and α-rhombohedral B.", "The relaxed crystal is itself among the listed phases, one from the Materials Project, and the Materials Project or the COD lists a sample in its space group."]}, "run_times": {"relaxation_and_ground_state": ["r²SCAN single point (16 atoms, 48 k-points, spin-polarised): 35 s on 4 vCPUs (AMD EPYC).", "r²SCAN single point, 19 runs (spin-polarised): from 29 s (16 atoms, 240 k-points, light settings) to 2.8 min (32 atoms, 256 k-points) on 16 vCPUs, summing to 22 min.", "r²SCAN relaxation, 3 runs (spin-polarised): from 3.0 min (16 atoms, 200 k-points, 8 steps) to 7.4 min (32 atoms, 120 k-points, 7 steps) on 16 vCPUs, summing to 16 min.", "r²SCAN single point with band energies (16 atoms, 512 k-points, bands at 210 k-points, spin-polarised): 1.8 min on 16 vCPUs (AMD EPYC).", "r²SCAN single point with density of states (16 atoms, 108 k-points, 864-point k-mesh for the density of states, spin-polarised): 43 s on 16 vCPUs (AMD EPYC).", "r²SCAN+SOC single point with density of states (16 atoms, 108 k-points, 864-point k-mesh for the density of states): 5.1 min on 16 vCPUs (AMD EPYC).", "Together these used 12 vCPU-hours."]}}